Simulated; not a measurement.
{"formula": "CuS", "space_group": "P6_3/mmc", "property": "shifts of the vibrations at Γ with pressure", "method": {"name": "harmonic modes at Γ, from force constants by perturbation theory in r²SCAN, in cells with 2% less and more volume, with the shape and atoms relaxed", "program": "The DFT code, with our own scripts for the modes and their slopes", "known_error": "In our only test on a metal, Sb, the slope was nearly twice the measured one, while in 14 insulators without moments, half of 62 measured slopes, all under 10 cm⁻¹ per GPa, were met within 0.4."}, "notes": ["A Grüneisen parameter is −d ln ν/d ln V, and a slope is that times the frequency over the bulk modulus, both at zero pressure and 0 K.", "A line whose frequency is imaginary or zero is given no shift.", "Under 50 cm⁻¹ neither a Grüneisen parameter nor a slope counts as a value, since a small error in the forces can change them much.", "In our tests, two codes' Grüneisen parameters differed by up to 0.15 for lines above 170 cm⁻¹, and mostly by up to 0.4 for those from 90 to 150, and none under 90 was compared. For a line near 90 cm⁻¹ that pressure softens fast, they were −5.9 and −4.4.", "In our tests on 20 non-magnetic metals in r²SCAN, 1.5 times the k-points along each axis changed the highest line's Grüneisen parameter by 3% or less in 18, and by 10 and 14% in the other two.", "A negative frequency is an imaginary one.", "The k-points can move a metal's low modes far: in our tests a denser mesh raised one by half in one metal, and made a large imaginary one real in another.", "The remaining notes are on the crystal's structure and ground state.", "A real form can lie above another if it is made at high pressure or temperature. DFT can also misrank two forms, as r²SCAN puts rutile above anatase, and hcp Co above bcc."], "caution": "Some of these results are doubtful; see the notes after them.", "structure": {"cell": {"a": 3.771, "c": 16.34}, "sites": [["Cu", "2c", "1/3", "2/3", 0.25], ["Cu", "4f", "1/3", "2/3", 0.6071], ["S", "2d", "1/3", "2/3", 0.75], ["S", "4e", 0, 0, 0.0643]], "relaxed_in": "r²SCAN", "starting_structure": "a measured one from the Crystallography Open Database"}, "values": {"highest_mode_slope_cm-1_per_GPa": 5.7, "highest_mode_gruneisen_parameter": 1.13, "least_gruneisen_parameter_of_modes_from_50_cm-1": -0.2, "modes": [{"frequency_cm-1": -8, "symmetry": "E2g", "allowed_in": "Raman", "gruneisen_parameter": null, "slope_cm-1_per_GPa": null, "kinetic_energy_and_motion": "Cu 68%, S 32%"}, {"frequency_cm-1": 11, "symmetry": "E1u", "allowed_in": "infrared", "gruneisen_parameter": null, "slope_cm-1_per_GPa": null, "kinetic_energy_and_motion": "Cu 69%, S 31%"}, {"frequency_cm-1": 27, "symmetry": "E2u", "allowed_in": "neither Raman nor infrared", "gruneisen_parameter": null, "slope_cm-1_per_GPa": null, "kinetic_energy_and_motion": "Cu 68%, S 32%"}, {"frequency_cm-1": 33, "symmetry": "A2u", "allowed_in": "infrared", "gruneisen_parameter": null, "slope_cm-1_per_GPa": null, "kinetic_energy_and_motion": "Cu 92%"}, {"frequency_cm-1": 33, "symmetry": "B1g", "allowed_in": "neither Raman nor infrared", "gruneisen_parameter": null, "slope_cm-1_per_GPa": null, "kinetic_energy_and_motion": "Cu 99%"}, {"frequency_cm-1": 64, "symmetry": "E2g", "allowed_in": "Raman", "gruneisen_parameter": 0.1, "slope_cm-1_per_GPa": 0.0, "kinetic_energy_and_motion": "Cu 78%, S 22%"}, {"frequency_cm-1": 66, "symmetry": "E1g", "allowed_in": "Raman", "gruneisen_parameter": -0.2, "slope_cm-1_per_GPa": -0.2, "kinetic_energy_and_motion": "Cu 78%, S 22%"}, {"frequency_cm-1": 107, "symmetry": "B1g", "allowed_in": "neither Raman nor infrared", "gruneisen_parameter": 1.1, "slope_cm-1_per_GPa": 1.3, "kinetic_energy_and_motion": "Cu 87%"}, {"frequency_cm-1": 113, "symmetry": "B2u", "allowed_in": "neither Raman nor infrared", "gruneisen_parameter": 3.0, "slope_cm-1_per_GPa": 3.8, "kinetic_energy_and_motion": "Cu 77%, S 23%"}, {"frequency_cm-1": 147, "symmetry": "A1g", "allowed_in": "Raman", "gruneisen_parameter": 2.3, "slope_cm-1_per_GPa": 3.9, "kinetic_energy_and_motion": "Cu 100%"}, {"frequency_cm-1": 198, "symmetry": "A2u", "allowed_in": "infrared", "gruneisen_parameter": 1.89, "slope_cm-1_per_GPa": 4.2, "kinetic_energy_and_motion": "S 63%, Cu 37%"}, {"frequency_cm-1": 214, "symmetry": "B2u", "allowed_in": "neither Raman nor infrared", "gruneisen_parameter": 1.08, "slope_cm-1_per_GPa": 2.6, "kinetic_energy_and_motion": "S 77%, Cu 23%"}, {"frequency_cm-1": 240, "symmetry": "E2u", "allowed_in": "neither Raman nor infrared", "gruneisen_parameter": 2.57, "slope_cm-1_per_GPa": 6.9, "kinetic_energy_and_motion": "S 68%, Cu 32%; stretches Cu–S"}, {"frequency_cm-1": 240, "symmetry": "E1u", "allowed_in": "infrared", "gruneisen_parameter": 2.56, "slope_cm-1_per_GPa": 6.9, "kinetic_energy_and_motion": "S 68%, Cu 32%; stretches Cu–S"}, {"frequency_cm-1": 262, "symmetry": "E1g", "allowed_in": "Raman", "gruneisen_parameter": 1.72, "slope_cm-1_per_GPa": 5.1, "kinetic_energy_and_motion": "S 78%, Cu 22%; stretches Cu–S"}, {"frequency_cm-1": 263, "symmetry": "E2g", "allowed_in": "Raman", "gruneisen_parameter": 1.72, "slope_cm-1_per_GPa": 5.1, "kinetic_energy_and_motion": "S 78%, Cu 22%; stretches Cu–S"}, {"frequency_cm-1": 266, "symmetry": "B1g", "allowed_in": "neither Raman nor infrared", "gruneisen_parameter": 2.86, "slope_cm-1_per_GPa": 8.6, "kinetic_energy_and_motion": "S 87%; stretches Cu–S"}, {"frequency_cm-1": 279, "symmetry": "A2u", "allowed_in": "infrared", "gruneisen_parameter": 2.37, "slope_cm-1_per_GPa": 7.4, "kinetic_energy_and_motion": "S 96%; stretches Cu–S"}, {"frequency_cm-1": 357, "symmetry": "E1u", "allowed_in": "infrared", "gruneisen_parameter": 1.75, "slope_cm-1_per_GPa": 7.0, "kinetic_energy_and_motion": "S 67%, Cu 33%; stretches Cu–S"}, {"frequency_cm-1": 358, "symmetry": "E2g", "allowed_in": "Raman", "gruneisen_parameter": 1.75, "slope_cm-1_per_GPa": 7.0, "kinetic_energy_and_motion": "S 67%, Cu 33%; stretches Cu–S"}, {"frequency_cm-1": 448, "symmetry": "A1g", "allowed_in": "Raman", "gruneisen_parameter": 1.12, "slope_cm-1_per_GPa": 5.6, "kinetic_energy_and_motion": "S 100%; stretches S–S"}, {"frequency_cm-1": 450, "symmetry": "B1g", "allowed_in": "neither Raman nor infrared", "gruneisen_parameter": 1.13, "slope_cm-1_per_GPa": 5.7, "kinetic_energy_and_motion": "S 100%; stretches S–S"}], "bulk_modulus_GPa": 89, "percent_change_of_axes_for_1_percent_of_volume": {"a": 0.3, "c": 0.39}}, "measured": ["The measured highest zone-centre phonon that isn't an LO mode is about 475 cm⁻¹, from oscillations in transient reflectivity, on a single crystal (Bykov et al., Laser & Photonics Reviews, 2021).", "A measured frequency includes anharmonicity, which a harmonic one leaves out, and a mode that the measurement doesn't see can lie higher."], "ground_state": {"method": "r²SCAN", "program": "dft", "energy_above_hull_meV_per_atom": 8, "magnetic_order": "none"}, "notes_on_the_results": {"notes": ["The line at 11 cm⁻¹ would turn imaginary within the range of volume, so its slope holds only close to the relaxed crystal.", "If it's really a metal, free electrons largely hide the infrared lines.", "The lowest frequency is too near zero to tell whether the crystal would distort, since for such a vibration a real one under 38 cm⁻¹ can't be told from an imaginary one.", "Its harmonic spectrum, by frozen waves, leaves it unsettled whether any mode is imaginary. The lowest came out at 9i cm⁻¹ at Γ.", "The remaining notes are on the crystal's structure and ground state.", "The crystal lies 8 meV per atom above another structure of this formula, one from our own calculations in space group R-3m."]}, "run_times": {"this_property": ["r²SCAN relaxation in a fixed cell, 5 runs (12 atoms, 507 k-points): from 17 s (4 steps) to 32 s (3 steps) on 16 vCPUs (Intel Xeon), summing to 2.1 min.", "r²SCAN DFPT Γ-point phonons with their ground state, 3 runs (12 atoms, 507 k-points): 14 to 16 min each on 16 vCPUs (Intel Xeon), summing to 43 min.", "Together these used 12 vCPU-hours."]}}